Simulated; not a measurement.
{"series": "Al(CH3)2ClF* → Al(CH3)2F* + Cl*, on the clean faces of conductors", "what_changes": "the face", "about": "These values are gathered from the members' own records, and the series may have further members that aren't given here. A pair of members is compared in the methods that have both. The methods disagree on it if two put it in opposite orders, each by more than any stated margin, and it's otherwise too close to tell if one is within that margin. Signs are counted likewise. A percentage is null where the mean size is within the margin. Agreement between methods doesn't show that they're right.", "quantities": [{"quantity": "the reaction's energy, in eV", "methods_and_checks": ["Plane-wave PAW DFT. rev-vdW-DF2 made the structures and vibrations, from starts that learned potentials proposed, and r²SCAN+rVV10, optB88-vdW and RPBE are single points on those structures. optB88-vdW is close kin to rev-vdW-DF2, so their agreement shows little, and RPBE has no dispersion, so it binds large fragments too weakly. A star marks what is adsorbed. Each fragment is alone in its cell on a clean face, where a film that grows is crowded and rough. Energies are electronic, with no zero-point energy unless they say so. Against 9 binding energies of H, O and small molecules on Ru, Rh and Ir, derived from measurements, the mean absolute error was 0.33 eV (29% of the mean size) in rev-vdW-DF2, 0.49 (43%) in r²SCAN+rVV10, 0.33 (29%) in optB88-vdW and 0.29 (25%) in RPBE. In rev-vdW-DF2, all of them were too strong. RPBE's error is mostly that of NH₃ and two alkanes, which it binds too weakly or not at all. In rev-vdW-DF2, 7 differences between them of over 0.2 eV (0.61 on average) were 25% off, and 100% had the right sign. So rev-vdW-DF2 missed our pass mark (0.2 eV and 25%, with differences under 50% off and 85% right in sign). Trends between faces are barely tested. No measured case had a halogen, a precursor or a large ligand, or was on Mo or a compound. In all 26 whole reactions that were checked against tabulated enthalpies (of metal halides, carbonyls and RuO₄), all four methods put the way from the gaseous precursor to the film too far uphill, by a mean 1.6 to 1.9 eV a molecule (47% to 57% of the mean size). Their spread doesn't show this error, and how it's shared among the steps is unknown."], "members": [{"member": "Al₃Ta(110)", "rev-vdW-DF2": 0.02, "r²SCAN+rVV10": -0.08, "optB88-vdW": 0.15, "RPBE": 0.24}, {"member": "Al₃Ti(110)", "rev-vdW-DF2": 0.13, "r²SCAN+rVV10": 0.05, "optB88-vdW": 0.26, "RPBE": 0.34}, {"member": "D0₂₃-ZrAl₃(110)", "rev-vdW-DF2": -0.14, "r²SCAN+rVV10": -0.22, "optB88-vdW": 0.01, "RPBE": 0.04}, {"member": "IrAl(110)", "rev-vdW-DF2": -0.39, "r²SCAN+rVV10": -0.35, "optB88-vdW": -0.46, "RPBE": -0.46}, {"member": "RhAl(110)", "rev-vdW-DF2": -0.38, "r²SCAN+rVV10": -0.46, "optB88-vdW": -0.22, "RPBE": -0.16}, {"member": "RuAl(100)", "rev-vdW-DF2": -0.04, "r²SCAN+rVV10": -0.07, "optB88-vdW": 0.03, "RPBE": 0.11}, {"member": "RuAl(110)", "rev-vdW-DF2": -0.43, "r²SCAN+rVV10": -0.44, "optB88-vdW": -0.48, "RPBE": -0.53}, {"member": "γ-TiAl(110)", "rev-vdW-DF2": 0.19, "r²SCAN+rVV10": 0.12, "optB88-vdW": 0.32, "RPBE": 0.41}], "agreement": {"margin": 0.05, "all methods but RPBE": {"on_each_member's_sign": {"agree": 4, "disagree": 1, "too_close_to_tell": 3}, "on_each_pair's_order": {"agree": 23, "disagree": 1, "too_close_to_tell": 4}}, "all methods": {"on_each_member's_sign": {"agree": 4, "disagree": 2, "too_close_to_tell": 2}, "on_each_pair's_order": {"agree": 23, "disagree": 1, "too_close_to_tell": 4}}, "r²SCAN+rVV10 against rev-vdW-DF2": {"on_each_member's_sign": {"agree": 5, "disagree": 0, "too_close_to_tell": 3}, "on_each_pair's_order": {"agree": 24, "disagree": 0, "too_close_to_tell": 4}, "mean_difference": -0.0512, "mean_absolute_difference_as_percent_of_the_mean_size": 28.5, "mean_absolute_difference_in_changes_between_members_as_percent_of_their_mean_size": 18.1}, "optB88-vdW against rev-vdW-DF2": {"on_each_member's_sign": {"agree": 5, "disagree": 0, "too_close_to_tell": 3}, "on_each_pair's_order": {"agree": 24, "disagree": 0, "too_close_to_tell": 4}, "mean_difference": 0.0813, "mean_absolute_difference_as_percent_of_the_mean_size": 51.7, "mean_absolute_difference_in_changes_between_members_as_percent_of_their_mean_size": 33.9}, "RPBE against rev-vdW-DF2": {"on_each_member's_sign": {"agree": 5, "disagree": 0, "too_close_to_tell": 3}, "on_each_pair's_order": {"agree": 25, "disagree": 0, "too_close_to_tell": 3}, "mean_difference": 0.129, "mean_absolute_difference_as_percent_of_the_mean_size": 79.7, "mean_absolute_difference_in_changes_between_members_as_percent_of_their_mean_size": 47.7}}}, {"quantity": "the barrier, as the rise from the reactants to the highest of them, the top and the products, in eV", "methods_and_checks": ["Plane-wave PAW DFT. rev-vdW-DF2 made the structures and vibrations, from starts that learned potentials proposed, and r²SCAN+rVV10, optB88-vdW and RPBE are single points on those structures. optB88-vdW is close kin to rev-vdW-DF2, so their agreement shows little, and RPBE has no dispersion, so it binds large fragments too weakly. A star marks what is adsorbed. Each fragment is alone in its cell on a clean face, where a film that grows is crowded and rough. Energies are electronic, with no zero-point energy unless they say so. Against 15 barriers of small molecules on Ru, Rh, Ir and NiAl, derived from measurements (three are those of functionals that match molecular beams, one of them RPBE), the mean absolute error was 0.41 eV (46% of the mean size) in rev-vdW-DF2, 0.50 (55%) in r²SCAN+rVV10, 0.35 (39%) in optB88-vdW and 0.16 (18%) in RPBE. On average rev-vdW-DF2 put the 7 from the gas 0.56 eV (77%) too low, the 5 splittings on the surface 0.29 eV (31%) too low and the 3 recombinations 0.28 eV (22%) too high. In rev-vdW-DF2, 29 differences between them of over 0.2 eV (0.87 on average) were 58% off, and 86% had the right sign. So rev-vdW-DF2 missed our pass mark (0.2 eV and 25%, with differences under 50% off and 85% right in sign). RPBE met it. Trends between faces are barely tested. No measured case had a halogen, a precursor or a large ligand, or was on Mo or a silicide. In all 26 whole reactions that were checked against tabulated enthalpies (of metal halides, carbonyls and RuO₄), all four methods put the way from the gaseous precursor to the film too far uphill, by a mean 1.6 to 1.9 eV a molecule (47% to 57% of the mean size). Their spread doesn't show this error, and how it's shared among the steps is unknown."], "members": [{"member": "Al₃Ta(110)", "rev-vdW-DF2": 0.64, "r²SCAN+rVV10": 0.74, "optB88-vdW": 0.67, "RPBE": 0.73}, {"member": "Al₃Ti(110)", "rev-vdW-DF2": 0.48, "r²SCAN+rVV10": 0.54, "optB88-vdW": 0.51, "RPBE": 0.64}, {"member": "D0₂₃-ZrAl₃(110)", "rev-vdW-DF2": 0.5, "r²SCAN+rVV10": 0.56, "optB88-vdW": 0.56, "RPBE": 0.68}, {"member": "IrAl(110)", "note": "On the lowest proposed path DFT couldn't converge this step's saddle, so the barrier is only an estimate, which may be too high or too low.", "rev-vdW-DF2": 0.5, "r²SCAN+rVV10": 0.46, "optB88-vdW": 0.54, "RPBE": 0.57}, {"member": "RhAl(110)", "rev-vdW-DF2": 0.37, "r²SCAN+rVV10": 0.43, "optB88-vdW": 0.39, "RPBE": 0.41}, {"member": "RuAl(100)", "rev-vdW-DF2": 0.09, "r²SCAN+rVV10": 0.05, "optB88-vdW": 0.17, "RPBE": 0.39}, {"member": "RuAl(110)", "rev-vdW-DF2": 0.05, "r²SCAN+rVV10": 0.04, "optB88-vdW": 0.04, "RPBE": 0.0}, {"member": "γ-TiAl(110)", "rev-vdW-DF2": 0.47, "r²SCAN+rVV10": 0.52, "optB88-vdW": 0.51, "RPBE": 0.63}], "agreement": {"margin": 0.05, "all methods but RPBE": {"on_each_member's_sign": {"agree": 6, "disagree": 0, "too_close_to_tell": 2}, "on_each_pair's_order": {"agree": 20, "disagree": 0, "too_close_to_tell": 8}}, "all methods": {"on_each_member's_sign": {"agree": 6, "disagree": 0, "too_close_to_tell": 2}, "on_each_pair's_order": {"agree": 18, "disagree": 0, "too_close_to_tell": 10}}, "r²SCAN+rVV10 against rev-vdW-DF2": {"on_each_member's_sign": {"agree": 6, "disagree": 0, "too_close_to_tell": 2}, "on_each_pair's_order": {"agree": 20, "disagree": 0, "too_close_to_tell": 8}, "mean_difference": 0.03, "mean_absolute_difference_as_percent_of_the_mean_size": 13.5, "mean_absolute_difference_in_changes_between_members_as_percent_of_their_mean_size": 25.8}, "optB88-vdW against rev-vdW-DF2": {"on_each_member's_sign": {"agree": 7, "disagree": 0, "too_close_to_tell": 1}, "on_each_pair's_order": {"agree": 21, "disagree": 0, "too_close_to_tell": 7}, "mean_difference": 0.0363, "mean_absolute_difference_as_percent_of_the_mean_size": 10.0, "mean_absolute_difference_in_changes_between_members_as_percent_of_their_mean_size": 13.2}, "RPBE against rev-vdW-DF2": {"on_each_member's_sign": {"agree": 7, "disagree": 0, "too_close_to_tell": 1}, "on_each_pair's_order": {"agree": 19, "disagree": 0, "too_close_to_tell": 9}, "mean_difference": 0.119, "mean_absolute_difference_as_percent_of_the_mean_size": 33.9, "mean_absolute_difference_in_changes_between_members_as_percent_of_their_mean_size": 53.0}}}]}